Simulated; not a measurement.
{"material": "amorphous SiO₂/largely crystalline HfO₂ with an oxide layer of 75% Sc and 25% Bi", "family": "dipole layers between amorphous silica and largely crystalline hafnia", "design": {"dopant": "Bi", "codopant": "Sc", "share": 75}, "added_cations_1e14_per_cm2": {"Bi": 1.81, "Sc": 5.44}, "method": "Learned potentials made this structure. NEP89 quenched the two films, and PET-MAD relaxed them, and then, with every mass set to 25 u, melted the middle of the stack at 5000 K, held it at 3200 K for 4.5 ps, cooled it to 1400 K in 9 ps and then to 100 K, and relaxed it. r²SCAN at 500 eV (PAW, Γ point, dipole correction) then relaxed it for up to 12 steps, towards 0.12 eV/Å. Atoms tagged 0 stayed where the potentials put them, and those tagged 2 moved as one body. The undoped stacks' and crystalline oxides' values were calculated beforehand in the DFT code, with the same PAW files. A threshold shift is the vacuum step of a blank, which is the same stack with a layer of HfO₂, less this stack's.", "check_against_measurements": "This method missed its check: for six elements, differences between mean shifts were 0.32 V off, where 0.25 was allowed and predicting no change gives 0.44. That supports a large change's direction, and not its size. The other quantities are unchecked. No measured shift was compared for Bi. Measured with Sc alone, in other stacks: −0.05 V for a whole film of its oxide, with fixed charge taken out (Adachi et al., ECS Transactions 11(4), 157, 2007).", "limits": "There is no silicon channel, gate metal or fixed charge, and the layer was put at the interface by hand. The potentials have no explicit long-range electrostatics. PET-MAD's energies favour large dipoles more than r²SCAN's do, so it probably exaggerates differences between layers. The slab's free faces can set its gap. The melt's height is fixed by an assumed volume for each oxide, which the added thickness mostly repeats.", "note": "This is one small glass. Its step scatters from glass to glass by 0.6 to 1.2 V, depending on the layer, so only the mean of many is a prediction. A state's shares are as the DFT code divides it among the atoms, and another division would give other shares.", "zero_of_the_shifts": "The blank only adds HfO₂ to HfO₂, which should shift nothing, yet its vacuum step lies 0.26 ± 0.05 V from that of the stack with no layer, for an unknown cause. So the zero of these shifts is unsure by about that much, and those from the blank were mostly more negative than the measured ones.", "threshold_shift_of_all_cells_V": {"mean": -0.292, "standard_error": 0.066, "cells": 126, "mean_from_the_stack_with_no_layer": -0.022}, "r2SCAN": {"vacuum_step_hafnia_less_silica_eV": -1.441, "slab_gap_eV": 4.029, "highest_filled_state_shares": {"Si": 0.03, "O": 0.8, "Hf": 0.01, "Sc": 0.02, "Bi": 0.15}, "lowest_empty_state_shares": {"Si": 0.03, "O": 0.4, "Hf": 0.03, "Sc": 0.15, "Bi": 0.4}, "threshold_shift_V": -0.58, "largest_force_left_eV_per_angstrom": 0.108, "dopants": {"Bi": {"effective_coordination_number": 3.36, "oxygen_bond_angstrom": 2.14, "share_of_its_oxygens_on_Si": 0.62, "share_of_its_oxygens_on_Hf": 0.25}, "Sc": {"effective_coordination_number": 4.79, "oxygen_bond_angstrom": 2.065, "share_of_its_oxygens_on_Si": 0.41, "share_of_its_oxygens_on_Hf": 0.68}}, "Si_O_Si_bridges": 40, "oxygens_on_one_Si": 16, "O_O_bonds": 0}, "structure_from_the_learned_potentials": {"cell_angstrom": [10.5, 10.5, 29.0], "elements": "Si O O Si O O Si O O O O O O O O O O O Si Si O Si O O O O Si Si O O Si O O Si Si O Si O Si Si O O O O Si Si O O O O O O O Si Si O O O Si Si Si O O Si O O O Si O O O Si O Hf Hf O Hf O O O Hf O O Hf O O O O O O Hf Hf Hf O O O O Hf O Hf Hf O O Hf Hf O O Hf O Hf Hf O Hf O Hf O Hf O O O O O Hf O O Hf O O O Hf O O O O O O O O O O O Hf O Hf Sc O Bi Sc O Bi Sc O O Sc O Sc O Sc O O O O O O", "tags": "11011001011100100110111101100100010001010000011110010010001101101000101011122212211221222112121122221112122112222112111122112212112121122122111211111111111111111111", "positions_angstrom": [[5.225, 9.553, 10.998], [3.518, 6.699, 9.84], [6.627, 9.704, 5.455], [1.099, 0.777, 10.985], [2.596, 4.556, 16.327], [6.718, 4.893, 7.649], [4.509, 2.993, 8.362], [5.874, 2.952, 9.232], [7.6, 8.615, 7.747], [1.271, 0.546, 12.597], [7.4, 7.138, 10.127], [6.568, 9.564, 10.098], [5.556, 5.339, 5.312], [1.045, 4.351, 5.973], [4.032, 9.863, 9.956], [8.348, 3.036, 8.313], [1.243, 9.675, 5.586], [7.654, 4.606, 10.224], [0.76, 8.746, 16.227], [0.204, 8.68, 6.363], [4.895, 8.108, 11.661], [5.699, 0.446, 13.738], [1.166, 8.343, 12.928], [7.833, 5.744, 12.544], [4.457, 6.346, 7.432], [6.908, 1.498, 13.656], [4.233, 6.671, 11.286], [7.862, 9.688, 6.532], [9.864, 2.401, 6.276], [0.993, 4.114, 11.063], [4.021, 10.445, 8.472], [7.293, 3.114, 5.864], [2.915, 6.08, 5.339], [0.974, 2.916, 9.968], [3.371, 5.82, 8.494], [4.822, 3.277, 6.783], [7.117, 3.914, 8.893], [10.358, 1.759, 10.484], [1.555, 5.878, 6.228], [7.121, 5.854, 11.09], [3.652, 4.265, 8.912], [3.831, 10.454, 5.352], [1.917, 5.953, 7.81], [3.85, 1.557, 8.561], [6.113, 4.17, 6.311], [0.582, 9.744, 13.394], [1.925, 7.622, 16.382], [6.807, 4.049, 18.313], [5.274, 0.084, 12.2], [1.891, 1.73, 6.205], [5.171, 9.845, 7.49], [1.086, 9.856, 10.276], [8.015, 0.734, 7.021], [0.844, 2.901, 6.709], [6.513, 3.308, 16.849], [9.223, 9.119, 5.854], [2.683, 10.059, 7.636], [0.941, 3.118, 8.323], [0.148, 8.763, 9.545], [7.656, 8.585, 9.407], [2.395, 0.167, 6.15], [3.292, 3.664, 13.705], [6.175, 9.63, 14.585], [8.362, 2.306, 6.842], [0.567, 7.301, 10.024], [4.749, 7.971, 5.433], [0.517, 7.113, 5.971], [4.431, 6.442, 5.818], [9.1, 9.097, 9.9], [0.293, 8.938, 7.97], [2.205, 1.887, 10.501], [5.069, 9.499, 5.891], [10.141, 3.961, 20.092], [3.638, 0.255, 18.397], [0.923, 9.375, 19.57], [3.652, 9.205, 21.868], [4.77, 7.456, 22.157], [6.135, 0.453, 23.63], [2.704, 1.082, 16.783], [3.651, 5.71, 21.869], [4.767, 0.455, 22.155], [4.92, 3.486, 16.422], [9.184, 0.813, 15.863], [7.433, 9.199, 23.258], [3.652, 2.207, 21.867], [2.531, 6.123, 18.619], [8.903, 5.702, 21.869], [6.179, 2.199, 21.671], [8.577, 0.449, 23.68], [0.082, 7.526, 19.947], [0.775, 5.598, 19.486], [2.185, 9.203, 23.262], [3.623, 4.242, 18.094], [3.328, 3.957, 23.681], [4.275, 7.066, 15.502], [7.311, 3.723, 15.533], [8.577, 3.948, 23.679], [4.767, 3.958, 22.155], [8.582, 7.451, 23.686], [7.43, 2.198, 23.256], [3.397, 2.457, 15.339], [1.971, 3.727, 19.11], [1.272, 5.279, 14.102], [2.182, 2.206, 23.257], [3.726, 7.496, 17.569], [0.886, 3.956, 23.631], [8.904, 9.199, 21.868], [6.464, 9.156, 19.412], [7.561, 7.097, 19.218], [10.021, 7.451, 22.16], [10.017, 3.95, 22.156], [0.933, 9.194, 21.678], [7.432, 5.7, 23.258], [5.065, 9.175, 17.882], [8.571, 7.319, 17.428], [3.334, 7.458, 23.688], [0.699, 2.236, 19.584], [2.687, 8.885, 18.696], [4.904, 5.865, 17.935], [8.066, 9.198, 17.96], [6.181, 9.197, 21.674], [6.14, 7.451, 23.631], [8.369, 4.442, 14.05], [4.981, 4.051, 20.065], [6.136, 3.954, 23.629], [2.182, 5.706, 23.261], [5.102, 7.497, 20.02], [0.929, 2.199, 21.673], [9.6, 3.033, 13.463], [6.046, 2.134, 19.481], [6.18, 5.701, 21.673], [9.984, 7.816, 15.981], [0.93, 5.7, 21.675], [4.308, 2.225, 18.504], [4.971, 0.316, 20.006], [3.328, 0.457, 23.68], [8.902, 2.198, 21.865], [6.824, 1.797, 17.413], [0.891, 7.45, 23.636], [0.886, 0.455, 23.631], [10.12, 0.387, 20.028], [6.11, 5.767, 19.547], [7.364, 0.557, 19.547], [10.018, 0.45, 22.156], [8.767, 1.158, 13.996], [9.517, 10.0, 13.258], [0.809, 6.502, 11.941], [0.622, 5.811, 16.056], [1.034, 9.848, 15.022], [6.101, 7.565, 14.52], [3.204, 5.503, 14.414], [9.426, 5.442, 15.199], [3.117, 6.3, 12.398], [0.647, 1.144, 16.305], [10.236, 1.983, 17.886], [8.562, 0.677, 17.824], [0.454, 9.712, 17.512], [1.231, 3.416, 13.213], [4.416, 1.079, 14.471], [5.51, 5.669, 11.333], [7.129, 7.002, 16.227], [2.097, 0.684, 19.582], [1.381, 2.324, 14.885], [10.122, 5.852, 17.853]]}, "structure_after_r2SCAN": {"cell_angstrom": [10.5, 10.5, 29.0], "elements": "Si O O Si O O Si O O O O O O O O O O O Si Si O Si O O O O Si Si O O Si O O Si Si O Si O Si Si O O O O Si Si O O O O O O O Si Si O O O Si Si Si O O Si O O O Si O O O Si O Hf Hf O Hf O O O Hf O O Hf O O O O O O Hf Hf Hf O O O O Hf O Hf Hf O O Hf Hf O O Hf O Hf Hf O Hf O Hf O Hf O O O O O Hf O O Hf O O O Hf O O O O O O O O O O O Hf O Hf Sc O Bi Sc O Bi Sc O O Sc O Sc O Sc O O O O O O", "tags": "11011001011100100110111101100100010001010000011110010010001101101000101011122212211221222112121122221112122112222112111122112212112121122122111211111111111111111111", "positions_angstrom": [[5.204, 9.57, 10.989], [3.513, 6.735, 9.807], [6.627, 9.704, 5.455], [1.068, 0.84, 10.951], [2.321, 4.826, 16.25], [6.718, 4.893, 7.649], [4.509, 2.993, 8.362], [5.876, 2.948, 9.225], [7.6, 8.615, 7.747], [1.23, 0.598, 12.553], [7.268, 7.148, 10.034], [6.568, 9.607, 10.114], [5.556, 5.339, 5.312], [1.045, 4.351, 5.973], [4.009, 9.845, 9.945], [8.348, 3.036, 8.313], [1.243, 9.675, 5.586], [7.608, 4.632, 10.23], [0.522, 8.92, 16.108], [0.204, 8.68, 6.363], [4.887, 8.121, 11.651], [5.634, 0.585, 13.678], [1.108, 8.405, 12.899], [7.765, 5.916, 12.472], [4.457, 6.346, 7.432], [6.827, 1.644, 13.497], [4.173, 6.705, 11.273], [7.862, 9.688, 6.532], [9.864, 2.401, 6.276], [0.962, 4.185, 11.018], [4.021, 10.445, 8.472], [7.293, 3.114, 5.864], [2.915, 6.08, 5.339], [0.953, 2.965, 9.956], [3.371, 5.82, 8.494], [4.822, 3.277, 6.783], [7.117, 3.914, 8.893], [10.324, 1.825, 10.475], [1.555, 5.878, 6.228], [7.025, 5.903, 11.037], [3.652, 4.265, 8.912], [3.831, 10.454, 5.352], [1.917, 5.953, 7.81], [3.85, 1.557, 8.561], [6.113, 4.17, 6.311], [0.483, 9.811, 13.287], [1.702, 7.825, 16.308], [6.549, 4.344, 18.156], [5.193, 0.114, 12.18], [1.891, 1.73, 6.205], [5.171, 9.845, 7.49], [1.042, 9.921, 10.242], [8.015, 0.734, 7.021], [0.844, 2.901, 6.709], [6.253, 3.62, 16.687], [9.223, 9.119, 5.854], [2.683, 10.059, 7.636], [0.941, 3.118, 8.323], [0.149, 8.78, 9.537], [7.625, 8.602, 9.399], [2.395, 0.167, 6.15], [3.16, 3.842, 13.662], [6.114, 9.81, 14.582], [8.362, 2.306, 6.842], [0.671, 7.345, 9.981], [4.749, 7.971, 5.433], [0.517, 7.113, 5.971], [4.431, 6.442, 5.818], [9.089, 9.023, 9.919], [0.293, 8.938, 7.97], [2.18, 1.94, 10.477], [5.069, 9.499, 5.891], [9.844, 4.238, 19.935], [3.366, 0.504, 18.301], [0.633, 9.661, 19.424], [3.366, 9.5, 21.712], [4.483, 7.751, 22.001], [5.848, 0.748, 23.473], [2.497, 1.229, 16.637], [3.364, 6.005, 21.713], [4.481, 0.75, 21.998], [4.651, 3.785, 16.286], [9.001, 1.02, 15.62], [7.147, 9.494, 23.102], [3.366, 2.502, 21.711], [2.304, 6.378, 18.571], [8.616, 5.997, 21.713], [5.892, 2.494, 21.515], [8.291, 0.744, 23.524], [-0.228, 7.81, 19.777], [0.524, 5.862, 19.36], [1.898, 9.498, 23.106], [3.356, 4.507, 17.995], [3.042, 4.252, 23.525], [4.094, 7.307, 15.425], [6.995, 4.033, 15.343], [8.291, 4.243, 23.522], [4.481, 4.253, 21.999], [8.296, 7.746, 23.53], [7.143, 2.493, 23.099], [3.265, 2.583, 15.235], [1.67, 3.981, 18.953], [1.147, 5.461, 14.014], [1.895, 2.5, 23.101], [3.488, 7.763, 17.504], [0.599, 4.251, 23.475], [8.618, 9.494, 21.712], [6.221, 9.446, 19.267], [7.301, 7.41, 19.149], [9.735, 7.746, 22.004], [9.731, 4.245, 21.999], [0.646, 9.489, 21.522], [7.146, 5.995, 23.102], [4.811, 9.449, 17.758], [8.395, 7.601, 17.399], [3.047, 7.753, 23.532], [0.378, 2.511, 19.42], [2.411, 9.152, 18.606], [4.646, 6.124, 17.797], [7.82, 9.482, 17.823], [5.894, 9.492, 21.518], [5.854, 7.746, 23.475], [8.218, 4.542, 13.905], [4.705, 4.342, 19.906], [5.849, 4.249, 23.473], [1.895, 6.001, 23.105], [4.805, 7.776, 19.846], [0.642, 2.494, 21.517], [9.488, 3.164, 13.314], [5.793, 2.419, 19.313], [5.893, 5.996, 21.517], [9.744, 7.995, 15.84], [0.644, 5.994, 21.519], [4.049, 2.487, 18.348], [4.72, 0.611, 19.869], [3.042, 0.752, 23.523], [8.615, 2.493, 21.709], [6.569, 2.104, 17.219], [0.604, 7.745, 23.48], [0.6, 0.75, 23.474], [9.835, 0.672, 19.882], [5.848, 6.058, 19.397], [7.097, 0.856, 19.348], [9.732, 0.745, 22.0], [8.699, 1.258, 13.705], [9.428, 10.046, 13.045], [0.69, 6.597, 11.913], [0.422, 5.999, 15.934], [0.846, 10.003, 14.915], [5.966, 7.742, 14.519], [3.074, 5.681, 14.4], [9.279, 5.521, 15.05], [3.008, 6.387, 12.346], [0.442, 1.329, 16.148], [9.98, 2.199, 17.689], [8.275, 0.947, 17.56], [0.176, 9.905, 17.367], [1.121, 3.595, 13.132], [4.354, 1.256, 14.389], [5.429, 5.672, 11.323], [6.942, 7.179, 16.258], [1.799, 0.973, 19.429], [1.252, 2.464, 14.751], [9.905, 6.1, 17.727]]}, "run_times": ["melt and quench of 2 cells with the learned potential PET-MAD, 64 runs (164 atoms): 3,296 to 5,388 s each on 4 vCPUs (AMD EPYC).", "r²SCAN relaxation, 126 runs (164 atoms): 92 to 1,962 s each on 16 vCPUs (AMD EPYC, Intel Xeon).", "HSE06 single point, 4 runs (164 atoms): 405 to 858 s each on 16 vCPUs (AMD EPYC, Intel Xeon)."]}